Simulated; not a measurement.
{"formula": "C10H8N8Pt", "space_group": "C2/c", "property": "spin–orbit splittings at the band edges", "method": {"name": "r²SCAN with spin–orbit coupling", "program": "dft", "known_error": "In our tests on 11 semiconductors with no atom heavier than tellurium, r²SCAN's split-off energies were typically 5% under the measured ones (in Carrier and Wei, arXiv:cond-mat/0403409), while its gaps are usually too narrow, and its spin splittings have had only one test against measurement (Sakano et al., arXiv:1205.3005)."}, "notes": ["The bands, and so the gap, were made self-consistent with spin–orbit coupling, with no atom moved.", "The crystal has an inversion, which with time reversal keeps every level twofold, so no band's spins are split.", "Coordinates of k are in the reciprocal axes of the conventional cell.", "The remaining notes are on the crystal's structure and ground state.", "r²SCAN makes azides too stable beside N₂. So an azide can seem stable though the real one would release energy by giving off N₂.", "In a crystal of molecules, the gap in r²SCAN+rVV10 was typically 35 to 45% narrower than by G₀W₀ in our tests."], "values": {"r²SCAN_gap_without_the_coupling_eV": 2.05, "r²SCAN_gap_with_the_coupling_eV": 1.98, "valence_top_at": "near k = (0.08, 1, −0.38)", "conduction_bottom_at": "near k = (0, 0, 0.25)", "valence_spin_splitting_meV": 0, "valence_spin_splitting_coefficient_α_eV_Å": 0, "conduction_spin_splitting_meV": 0, "conduction_spin_splitting_coefficient_α_eV_Å": 0}, "structure": {"cell": {"a": 10.869, "b": 15.267, "c": 6.897, "beta": 95.57}, "sites": [["Pt", "4e", 0, 0.1063, 0.25], ["C", "8f", 0.0645, 0.0747, 0.7903], ["C", "8f", 0.1371, 0.1491, 0.8239], ["C", "8f", 0.1941, 0.4431, 0.0561], ["C", "8f", 0.2303, 0.0152, 0.4051], ["C", "8f", 0.241, 0.36, 0.0986], ["N", "8f", 0.0633, 0.3284, 0.4972], ["N", "8f", 0.0888, 0.2645, 0.422], ["N", "8f", 0.1126, 0.0064, 0.3294], ["N", "8f", 0.1239, 0.1991, 0.3464], ["H", "8f", 0.0987, 0.2134, 0.7891], ["H", "8f", 0.0995, 0.4521, -0.0047], ["H", "8f", 0.1828, 0.3028, 0.074], ["H", "8f", 0.2377, 0.4184, 0.5683]], "relaxed_in": "r²SCAN+rVV10", "starting_structure": "a measured one from the Crystallography Open Database"}, "ground_state": {"method": "r²SCAN+rVV10", "program": "dft", "energy_above_hull_meV_per_atom": 316, "magnetic_order": "none"}, "notes_on_the_results": {"notes": ["Without the coupling, neither edge is a threefold level that lies clear of the other bands, so no split-off energy is given."]}, "run_times": {"this_property": ["r²SCAN single point, 2 runs (54 atoms): 15 s (24 k-points) and 22 s (72 k-points) on 16 vCPUs (Intel Xeon).", "r²SCAN single point with band energies, 2 runs (54 atoms, 24 k-points): 14 s (bands at 35 k-points) and 20 s (bands at 52 k-points) on 16 vCPUs (Intel Xeon).", "r²SCAN+SOC single point with band energies (54 atoms, 24 k-points, with a search for the band edges over many further k-points): 81 s on 16 vCPUs (Intel Xeon).", "Together these used 41 vCPU-minutes."]}}